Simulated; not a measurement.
{"material": "amorphous Hf₆₄Sr₃₆ oxide", "family": "amorphous high-κ oxides", "design": {"base": "Hf", "second": "Sr", "second_percent": 36, "third": null, "third_percent": 0, "fourth": null, "fourth_percent": 0, "nitrogen": 0}, "nominal_atomic_percent": {"Hf": 24.24, "O": 62.12, "Sr": 13.64}, "method": "One cell of this glass, which learned potentials quenched from the melt and DFT then relaxed. One cell's values scatter about the glass's. Springs kept the hot anions from pairing. So fast a quench leaves more disorder than a real glass has, and the composition may really crystallise or unmix. VASP then calculated the cells in r²SCAN+rVV10 at one k-point, without spin. A cell counts as relaxed if no force is over 0.15 eV/Å. A learned potential proposes how the ions follow a strain or a field, and directions in which it slides are pinned. That can leave one cell's modulus a fifth too high. The moduli are Voigt's averages, an upper bound. Neighbours are counted within 1.32 times the cation's usual distance to its three nearest anions, and their means are over the cations. The mean bond length averages each kind of bond's median. The formation energy is from the elements' crystals and molecules, whose runs had their own cutoff and k-meshes, with no correction. The electrons' responses are plain r²SCAN's. The spectrum is of independent electrons on a finer mesh, with the empty bands raised by HSE06's shift. Tauc's line is fitted where α is 30,000 to 200,000 per cm, and no gap is given where it ends well below the cells' lowest transitions. The index is at 633 nm, from ε∞ in a finite field, with that spectrum's dispersion.", "check_against_measurements": {"summary": "Against measurements on dense films and bulk glasses of oxides and oxynitrides, this method's mean error, and its root-mean-square error in a change, were: density 1% low and 5% (45 cases); Young's modulus 18% low and 21% (29 cases); index 1% high and 3% (34 cases); dielectric constant κ 3% low and 37% (76 cases); Tauc gap 13% low and 23% (31 cases, and 1 with no value). Over amorphous materials of all sorts, they were 1% high and 2% for 50 bond lengths, and 1% high and 13% for 53 coordination numbers. No formation energy or thermal conductivity was compared.", "properties": {"density": {"bar": "met", "least_change_taken_as_resolved": "12%"}, "Young's modulus": {"bar": "missed, with an error in a change of 21% (23% among films), against a bar of 11% and 64% for predicting no change", "least_change_taken_as_resolved": "26%"}, "refractive index": {"bar": "missed, with an error in a change of 4.1% among films, against a bar of 3.5% and 19% for predicting no change", "least_change_taken_as_resolved": "7%"}, "dielectric constant κ": {"bar": "missed, with an error in a change of 37% (45% among films), against a bar of 15% and 90% for predicting no change", "least_change_taken_as_resolved": "57%"}, "Tauc gap": {"bar": "missed, with an error in a change of 23%, against a bar of 9% and 39% for predicting no change", "least_change_taken_as_resolved": "26%"}, "mean bond length": {"bar": "missed, with an error in a change of 2.7% among films, against a bar of 2% and 22% for predicting no change", "least_change_taken_as_resolved": "4%"}, "mean coordination number": {"bar": "missed, with an error in a change of 13% (15% among films), against a bar of 10% and 69% for predicting no change", "least_change_taken_as_resolved": "17%"}}}, "atoms_in_the_cell": {"Hf": 24, "O": 62, "Sr": 14}, "density_g_per_cm3": 7.468, "youngs_modulus_gpa": 114.364, "mean_coordination": 6.395, "mean_bond_length_angstrom": 2.294, "formation_energy_ev_per_atom": -3.617, "static_dielectric_constant": 16.571, "refractive_index": 1.947, "tauc_gap_ev": 5.588, "bulk_modulus_gpa": 102.684, "shear_modulus_gpa": 43.505, "electronic_dielectric_constant": 3.687, "hse06_gap_between_levels_at_gamma_ev": 5.218, "failures": [], "structure_from_the_learned_potential": {"cubic_cell_side_angstrom": 11.329, "positions_angstrom": {"Hf": [[0.687, 0.559, 9.403], [1.444, 8.898, 7.431], [9.843, 2.984, 9.613], [9.513, 0.531, 0.31], [3.315, 4.484, 1.543], [6.126, 0.414, 5.774], [3.259, 0.605, 7.373], [9.12, 11.327, 3.736], [6.974, 0.825, 8.922], [7.413, 5.791, 5.017], [2.827, 6.588, 8.632], [1.191, 4.753, 3.909], [6.642, 3.227, 11.042], [5.26, 6.324, 11.178], [4.209, 6.73, 5.594], [8.554, 2.566, 6.519], [8.526, 7.129, 2.237], [1.194, 3.185, 7.45], [6.616, 8.809, 4.462], [6.283, 0.79, 1.876], [0.853, 1.926, 1.564], [2.866, 7.412, 2.697], [10.883, 8.063, 4.473], [8.52, 5.969, 10.412]], "O": [[3.102, 8.692, 8.715], [5.383, 9.837, 5.733], [8.496, 7.551, 4.556], [10.126, 4.973, 9.451], [2.487, 7.333, 6.555], [6.527, 5.182, 9.939], [2.944, 5.82, 4.324], [1.741, 0.65, 2.82], [10.645, 10.287, 4.346], [9.921, 0.829, 9.528], [11.169, 6.042, 4.65], [9.794, 6.377, 0.604], [2.752, 0.476, 9.402], [4.431, 8.084, 3.983], [3.267, 2.687, 7.495], [5.247, 11.045, 0.67], [1.711, 4.911, 8.256], [10.367, 0.839, 2.229], [9.607, 9.953, 0.141], [10.181, 8.194, 2.57], [5.738, 0.433, 3.701], [0.288, 10.015, 8.776], [7.099, 8.541, 2.535], [2.015, 3.291, 0.534], [10.408, 3.102, 7.321], [10.471, 2.516, 0.275], [8.021, 5.385, 3.148], [5.303, 0.256, 7.797], [2.352, 10.356, 6.403], [6.329, 7.39, 5.874], [7.243, 6.789, 0.553], [6.735, 2.704, 1.685], [6.543, 2.472, 5.958], [4.086, 0.934, 5.569], [7.252, 10.221, 9.179], [5.515, 5.132, 5.194], [8.272, 4.67, 6.358], [9.279, 1.709, 4.755], [2.935, 3.44, 3.078], [4.869, 4.019, 0.341], [1.425, 8.401, 3.828], [0.65, 2.68, 9.441], [3.298, 5.802, 10.454], [8.495, 3.934, 11.08], [8.051, 2.749, 8.564], [8.058, 11.267, 1.953], [4.36, 6.305, 1.691], [7.639, 1.227, 10.947], [4.563, 6.236, 7.621], [5.642, 2.323, 9.556], [7.942, 0.604, 7.092], [8.973, 7.506, 9.225], [7.752, 10.426, 4.913], [1.388, 3.502, 5.466], [2.455, 8.715, 1.301], [1.713, 5.761, 1.997], [0.67, 0.318, 0.104], [5.224, 8.101, 10.439], [1.142, 1.114, 7.329], [10.954, 8.404, 6.492], [0.892, 7.29, 8.862], [0.146, 3.332, 2.895]], "Sr": [[3.358, 2.88, 9.936], [10.915, 8.29, 10.567], [9.291, 9.857, 7.854], [3.437, 10.45, 4.146], [9.118, 3.46, 2.196], [0.689, 5.132, 10.926], [5.927, 4.209, 7.75], [4.134, 3.191, 5.034], [5.544, 8.801, 8.048], [7.112, 9.36, 0.112], [3.505, 9.898, 10.847], [0.542, 1.214, 4.872], [10.602, 6.058, 7.366], [0.499, 9.981, 2.018]]}}, "structure_relaxed_by_dft": {"cubic_cell_side_angstrom": 11.308, "positions_angstrom": {"Hf": [[0.689, 0.564, 9.376], [1.435, 8.876, 7.414], [9.822, 2.98, 9.597], [9.502, 0.529, 0.313], [3.318, 4.474, 1.54], [6.117, 0.407, 5.769], [3.255, 0.603, 7.361], [9.095, 0.003, 3.722], [6.955, 0.828, 8.908], [7.398, 5.786, 5.005], [2.827, 6.579, 8.618], [1.18, 4.742, 3.895], [6.644, 3.215, 11.016], [5.261, 6.299, 11.169], [4.203, 6.732, 5.576], [8.542, 2.563, 6.511], [8.519, 7.116, 2.23], [1.189, 3.188, 7.438], [6.599, 8.8, 4.446], [6.256, 0.777, 1.863], [0.855, 1.918, 1.559], [2.854, 7.39, 2.682], [10.869, 8.054, 4.458], [8.508, 5.958, 10.39]], "O": [[3.102, 8.682, 8.689], [5.363, 9.811, 5.741], [8.485, 7.549, 4.54], [10.101, 4.973, 9.427], [2.48, 7.318, 6.537], [6.53, 5.175, 9.918], [2.927, 5.824, 4.31], [1.751, 0.64, 2.815], [10.611, 10.261, 4.336], [9.901, 0.835, 9.509], [11.143, 6.032, 4.642], [9.781, 6.369, 0.606], [2.753, 0.486, 9.394], [4.435, 8.076, 3.958], [3.253, 2.682, 7.483], [5.237, 11.016, 0.637], [1.696, 4.916, 8.24], [10.358, 0.836, 2.236], [9.594, 9.929, 0.131], [10.179, 8.179, 2.552], [5.73, 0.382, 3.687], [0.298, 9.991, 8.771], [7.096, 8.542, 2.523], [2.026, 3.265, 0.536], [10.383, 3.097, 7.318], [10.456, 2.51, 0.282], [8.011, 5.375, 3.142], [5.289, 0.257, 7.784], [2.327, 10.35, 6.385], [6.321, 7.38, 5.865], [7.226, 6.774, 0.562], [6.714, 2.694, 1.692], [6.533, 2.465, 5.934], [4.079, 0.936, 5.554], [7.23, 10.201, 9.168], [5.504, 5.129, 5.178], [8.256, 4.664, 6.349], [9.267, 1.709, 4.75], [2.925, 3.429, 3.078], [4.876, 4.023, 0.339], [1.438, 8.404, 3.824], [0.652, 2.688, 9.431], [3.291, 5.781, 10.44], [8.493, 3.932, 11.072], [8.024, 2.751, 8.555], [8.045, 11.257, 1.937], [4.353, 6.297, 1.694], [7.623, 1.236, 10.927], [4.558, 6.222, 7.603], [5.627, 2.329, 9.526], [7.932, 0.609, 7.086], [8.952, 7.505, 9.209], [7.729, 10.422, 4.912], [1.382, 3.495, 5.453], [2.402, 8.659, 1.258], [1.704, 5.742, 1.995], [0.656, 0.324, 0.105], [5.209, 8.074, 10.419], [1.129, 1.115, 7.33], [10.928, 8.393, 6.478], [0.892, 7.285, 8.838], [0.141, 3.324, 2.882]], "Sr": [[3.353, 2.88, 9.91], [10.936, 8.269, 10.578], [9.27, 9.811, 7.868], [3.417, 10.422, 4.149], [9.091, 3.439, 2.217], [0.694, 5.101, 10.903], [5.93, 4.209, 7.728], [4.108, 3.198, 5.046], [5.542, 8.773, 8.04], [7.101, 9.334, 0.106], [3.481, 9.87, 10.819], [0.548, 1.193, 4.867], [10.573, 6.046, 7.342], [0.501, 9.965, 2.02]]}}, "run_times": ["melt and quench on the learned potential PET-MAD-S 1.6 (with VASP's single points, to correct its pressure), 6 runs (98 to 100 atoms): 5,362 to 25,077 s each on 4 vCPUs (AMD EPYC).", "r²SCAN+rVV10 relaxation in VASP, 6 runs (98 to 100 atoms): 367 to 4,368 s each on 16 vCPUs (AMD EPYC, Intel Xeon).", "r²SCAN response to a field in VASP, 4 runs (98 to 100 atoms): 1,172 to 2,372 s each on 16 vCPUs (AMD EPYC, Intel Xeon).", "r²SCAN+rVV10 force constants in VASP, 4 runs (98 to 100 atoms): 649 to 926 s each on 16 vCPUs (AMD EPYC, Intel Xeon).", "r²SCAN+rVV10 elastic constants in VASP, 5 runs (98 to 100 atoms): 997 to 2,417 s each on 16 vCPUs (AMD EPYC, Intel Xeon).", "HSE06 levels in VASP, 4 runs (98 to 100 atoms): 327 to 463 s each on 16 vCPUs (AMD EPYC).", "r²SCAN optical spectrum in VASP, 4 runs (98 to 100 atoms): 571 to 1,067 s each on 16 vCPUs (AMD EPYC, Intel Xeon).", "r²SCAN+rVV10 elastic constants in VASP, with no result: 1,559 s on 16 vCPUs (AMD EPYC)."]}